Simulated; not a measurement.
{"series": "A free film of a compound in the phase wurtzite (P6₃mc) with (0001) faces, 6 layers of cations thick, in a 2×2 cell, at its crystal's own lattice, with 3 × (F⁻ added on the polarisation's positive face and H⁺ added on its negative one) in the cell", "what_changes": "the compound", "about": "These values are gathered from the members' own records, and the series may have further members that aren't given here. A pair of members is compared in the methods that have both. The methods disagree on it if two put it in opposite orders, each by more than any stated margin, and it's otherwise too close to tell if one is within that margin. Signs are counted likewise. A percentage is null where the mean size is within the margin. Agreement between methods doesn't show that they're right.", "quantities": [{"quantity": "the mean surface energy of its two faces, against free HF at 0 K, in J/m²", "methods_and_checks": ["Single points, in VASP unless another code is named, on r²SCAN+rVV10 structures that the learned potential PET-MAD searched, at 0 K with static nuclei. One-shot HSE06 is HSE06's energy and levels on r²SCAN+rVV10's orbitals, without self-consistency. It hasn't been checked against measurements. A search with twice the effort, from another seed, found a lower form, by over 0.02 J/m², in 3 of 34 films with an ending or moved ions that keep their phase. The largest gain was 0.09 J/m², or 8% of their mean surface energy. The records give the forms so found, but a film with no such start may have missed as much."], "members": [{"member": "AlN", "note": "The bare film that its change counts from is only metastable, 0.69 J/m² over one that has left the phase, in r²SCAN+rVV10.", "r²SCAN+rVV10": 0.033, "r²SCAN": -0.104, "PBEsol": -0.027, "LDA": -0.086, "one-shot HSE06": -0.037, "HSE06": -0.042}, {"member": "GaN", "r²SCAN+rVV10": 0.253, "r²SCAN": 0.105, "PBEsol": 0.167, "LDA": 0.126, "one-shot HSE06": 0.17}, {"member": "ZnO", "note": "Its faces have over 11 μC/cm² of uncancelled charge. The gap of the film is closed in r²SCAN+rVV10, so electrons may have moved between its faces or into empty states. Its k-mesh is then too coarse, so its energies and the vacuum's step are unsure, and no band edge is given. The bare film that its change counts from is only metastable, 0.14 J/m² over one that has left the phase, in r²SCAN+rVV10."}], "agreement": {"margin": 0.02, "all methods": {"on_each_member's_sign": {"agree": 1, "disagree": 1}, "on_each_pair's_order": {"agree": 1, "disagree": 0}}, "r²SCAN against r²SCAN+rVV10": {"on_each_member's_sign": {"agree": 1, "disagree": 1}, "on_each_pair's_order": {"agree": 1, "disagree": 0}, "mean_difference": -0.143, "mean_absolute_difference_as_percent_of_the_mean_size": 99.7, "mean_absolute_difference_in_changes_between_members_as_percent_of_their_mean_size": 5.0}, "PBEsol against r²SCAN+rVV10": {"on_each_member's_sign": {"agree": 1, "disagree": 1}, "on_each_pair's_order": {"agree": 1, "disagree": 0}, "mean_difference": -0.073, "mean_absolute_difference_as_percent_of_the_mean_size": 51.0, "mean_absolute_difference_in_changes_between_members_as_percent_of_their_mean_size": 11.8}, "LDA against r²SCAN+rVV10": {"on_each_member's_sign": {"agree": 1, "disagree": 1}, "on_each_pair's_order": {"agree": 1, "disagree": 0}, "mean_difference": -0.123, "mean_absolute_difference_as_percent_of_the_mean_size": 86.0, "mean_absolute_difference_in_changes_between_members_as_percent_of_their_mean_size": 3.6}, "one-shot HSE06 against r²SCAN+rVV10": {"on_each_member's_sign": {"agree": 1, "disagree": 1}, "on_each_pair's_order": {"agree": 1, "disagree": 0}, "mean_difference": -0.0765, "mean_absolute_difference_as_percent_of_the_mean_size": 53.5, "mean_absolute_difference_in_changes_between_members_as_percent_of_their_mean_size": 5.9}}}, {"quantity": "the film's energy over the compound's usual crystal, against free HF at 0 K, in meV per cation", "methods_and_checks": ["Single points, in VASP unless another code is named, on r²SCAN+rVV10 structures that the learned potential PET-MAD searched, at 0 K with static nuclei. One-shot HSE06 is HSE06's energy and levels on r²SCAN+rVV10's orbitals, without self-consistency. It hasn't been checked against measurements. A search with twice the effort, from another seed, found a lower form, by over 0.02 J/m², in 3 of 34 films with an ending or moved ions that keep their phase. The largest gain was 0.09 J/m², or 8% of their mean surface energy. The records give the forms so found, but a film with no such start may have missed as much."], "members": [{"member": "AlN", "note": "The bare film that its change counts from is only metastable, 0.69 J/m² over one that has left the phase, in r²SCAN+rVV10.", "r²SCAN+rVV10": 5.7, "r²SCAN": -18.0, "PBEsol": -4.7, "LDA": -15.0, "one-shot HSE06": -6.5, "HSE06": -7.2}, {"member": "GaN", "r²SCAN+rVV10": 46.2, "r²SCAN": 19.1, "PBEsol": 30.5, "LDA": 23.0, "one-shot HSE06": 31.1}, {"member": "ZnO", "note": "Its faces have over 11 μC/cm² of uncancelled charge. The gap of the film is closed in r²SCAN+rVV10, so electrons may have moved between its faces or into empty states. Its k-mesh is then too coarse, so its energies and the vacuum's step are unsure, and no band edge is given. The bare film that its change counts from is only metastable, 0.14 J/m² over one that has left the phase, in r²SCAN+rVV10.", "r²SCAN+rVV10": 131.1, "r²SCAN": 109.4, "PBEsol": 108.0, "LDA": 113.4}], "agreement": {"margin": 3.0, "all methods": {"on_each_member's_sign": {"agree": 2, "disagree": 1}, "on_each_pair's_order": {"agree": 3, "disagree": 0}}, "r²SCAN against r²SCAN+rVV10": {"on_each_member's_sign": {"agree": 2, "disagree": 1}, "on_each_pair's_order": {"agree": 3, "disagree": 0}, "mean_difference": -24.2, "mean_absolute_difference_as_percent_of_the_mean_size": 39.6, "mean_absolute_difference_in_changes_between_members_as_percent_of_their_mean_size": 4.3}, "PBEsol against r²SCAN+rVV10": {"on_each_member's_sign": {"agree": 2, "disagree": 1}, "on_each_pair's_order": {"agree": 3, "disagree": 0}, "mean_difference": -16.4, "mean_absolute_difference_as_percent_of_the_mean_size": 26.9, "mean_absolute_difference_in_changes_between_members_as_percent_of_their_mean_size": 10.1}, "LDA against r²SCAN+rVV10": {"on_each_member's_sign": {"agree": 2, "disagree": 1}, "on_each_pair's_order": {"agree": 3, "disagree": 0}, "mean_difference": -20.5, "mean_absolute_difference_as_percent_of_the_mean_size": 33.7, "mean_absolute_difference_in_changes_between_members_as_percent_of_their_mean_size": 4.4}, "one-shot HSE06 against r²SCAN+rVV10": {"on_each_member's_sign": {"agree": 1, "disagree": 1}, "on_each_pair's_order": {"agree": 1, "disagree": 0}, "mean_difference": -13.7, "mean_absolute_difference_as_percent_of_the_mean_size": 52.6, "mean_absolute_difference_in_changes_between_members_as_percent_of_their_mean_size": 7.2}}}, {"quantity": "the film's gap, in eV", "methods_and_checks": ["Single points, in VASP unless another code is named, on r²SCAN+rVV10 structures that the learned potential PET-MAD searched, at 0 K with static nuclei. One-shot HSE06 is HSE06's energy and levels on r²SCAN+rVV10's orbitals, without self-consistency. The crystals' ionisation energies in HSE06, one-shot or self-consistent, against 9 from photoemission on oxides and GaN: 7% off on average (our mark is 10%), and 3 are too large in size; the changes between them are 71% off (mark 50%), and 24 of 27 go the right way. This missed our marks. A search with twice the effort, from another seed, found a lower form, by over 0.02 J/m², in 3 of 34 films with an ending or moved ions that keep their phase. The largest gain was 0.09 J/m², or 8% of their mean surface energy. The records give the forms so found, but a film with no such start may have missed as much. With hydrogen on the faces, the levels depend on which of several nearly tied arrangements is lowest. In 33 of our first 94 watered films with several forms, those within 0.1 eV of each other differed by over 0.5 eV in the vacuum's step, and by up to 1.9 eV, or 30% of an ionisation energy. One-shot gaps are wider than self-consistent ones by 10% in TiO2, 32% in CeO2, and within 5% of them in our other compounds that had both."], "members": [{"member": "AlN", "note": "The bare film that its change counts from is only metastable, 0.69 J/m² over one that has left the phase, in r²SCAN+rVV10.", "r²SCAN+rVV10": 3.12, "one-shot HSE06": 3.73, "HSE06": 3.65}, {"member": "GaN", "r²SCAN+rVV10": 2.32, "one-shot HSE06": 3.17}, {"member": "ZnO", "note": "Its faces have over 11 μC/cm² of uncancelled charge. The gap of the film is closed in r²SCAN+rVV10, so electrons may have moved between its faces or into empty states. Its k-mesh is then too coarse, so its energies and the vacuum's step are unsure, and no band edge is given. The bare film that its change counts from is only metastable, 0.14 J/m² over one that has left the phase, in r²SCAN+rVV10."}], "agreement": {"margin": 0.05, "all methods": {"on_each_member's_sign": {"agree": 2, "disagree": 0}, "on_each_pair's_order": {"agree": 1, "disagree": 0}}, "one-shot HSE06 against r²SCAN+rVV10": {"on_each_member's_sign": {"agree": 2, "disagree": 0}, "on_each_pair's_order": {"agree": 1, "disagree": 0}, "mean_difference": 0.73, "mean_absolute_difference_as_percent_of_the_mean_size": 26.8, "mean_absolute_difference_in_changes_between_members_as_percent_of_their_mean_size": 30.0}}}, {"quantity": "the crystal's ionisation energy through the film's faces, as their mean, in eV", "methods_and_checks": ["Single points, in VASP unless another code is named, on r²SCAN+rVV10 structures that the learned potential PET-MAD searched, at 0 K with static nuclei. One-shot HSE06 is HSE06's energy and levels on r²SCAN+rVV10's orbitals, without self-consistency. The crystals' ionisation energies in HSE06, one-shot or self-consistent, against 9 from photoemission on oxides and GaN: 7% off on average (our mark is 10%), and 3 are too large in size; the changes between them are 71% off (mark 50%), and 24 of 27 go the right way. This missed our marks. A search with twice the effort, from another seed, found a lower form, by over 0.02 J/m², in 3 of 34 films with an ending or moved ions that keep their phase. The largest gain was 0.09 J/m², or 8% of their mean surface energy. The records give the forms so found, but a film with no such start may have missed as much. With hydrogen on the faces, the levels depend on which of several nearly tied arrangements is lowest. In 33 of our first 94 watered films with several forms, those within 0.1 eV of each other differed by over 0.5 eV in the vacuum's step, and by up to 1.9 eV, or 30% of an ionisation energy. One-shot gaps are wider than self-consistent ones by 10% in TiO2, 32% in CeO2, and within 5% of them in our other compounds that had both."], "members": [{"member": "AlN", "note": "The bare film that its change counts from is only metastable, 0.69 J/m² over one that has left the phase, in r²SCAN+rVV10.", "r²SCAN+rVV10": 6.95, "one-shot HSE06": 7.51, "HSE06": 7.49}, {"member": "GaN", "r²SCAN+rVV10": 5.96, "one-shot HSE06": 6.5}, {"member": "ZnO", "note": "Its faces have over 11 μC/cm² of uncancelled charge. The gap of the film is closed in r²SCAN+rVV10, so electrons may have moved between its faces or into empty states. Its k-mesh is then too coarse, so its energies and the vacuum's step are unsure, and no band edge is given. The bare film that its change counts from is only metastable, 0.14 J/m² over one that has left the phase, in r²SCAN+rVV10."}], "agreement": {"margin": 0.05, "all methods": {"on_each_member's_sign": {"agree": 2, "disagree": 0}, "on_each_pair's_order": {"agree": 1, "disagree": 0}}, "one-shot HSE06 against r²SCAN+rVV10": {"on_each_member's_sign": {"agree": 2, "disagree": 0}, "on_each_pair's_order": {"agree": 1, "disagree": 0}, "mean_difference": 0.55, "mean_absolute_difference_as_percent_of_the_mean_size": 8.5, "mean_absolute_difference_in_changes_between_members_as_percent_of_their_mean_size": 2.0}}}, {"quantity": "the energy of the change from the bare film, against free HF at 0 K, in eV for each pair of charges", "methods_and_checks": ["Single points, in VASP unless another code is named, on r²SCAN+rVV10 structures that the learned potential PET-MAD searched, at 0 K with static nuclei. One-shot HSE06 is HSE06's energy and levels on r²SCAN+rVV10's orbitals, without self-consistency. It hasn't been checked against measurements. A search with twice the effort, from another seed, found a lower form, by over 0.02 J/m², in 3 of 34 films with an ending or moved ions that keep their phase. The largest gain was 0.09 J/m², or 8% of their mean surface energy. The records give the forms so found, but a film with no such start may have missed as much."], "members": [{"member": "AlN", "note": "The bare film that its change counts from is only metastable, 0.69 J/m² over one that has left the phase, in r²SCAN+rVV10.", "r²SCAN+rVV10": -5.505, "r²SCAN": -5.457, "PBEsol": -5.046, "LDA": -5.265}, {"member": "GaN", "r²SCAN+rVV10": -4.756, "r²SCAN": -4.666, "PBEsol": -4.265, "LDA": -4.527}, {"member": "ZnO", "note": "Its faces have over 11 μC/cm² of uncancelled charge. The gap of the film is closed in r²SCAN+rVV10, so electrons may have moved between its faces or into empty states. Its k-mesh is then too coarse, so its energies and the vacuum's step are unsure, and no band edge is given. The bare film that its change counts from is only metastable, 0.14 J/m² over one that has left the phase, in r²SCAN+rVV10.", "r²SCAN+rVV10": -1.948, "r²SCAN": -1.909, "PBEsol": -1.627, "LDA": -1.594}], "agreement": {"margin": 0.03, "all methods": {"on_each_member's_sign": {"agree": 3, "disagree": 0}, "on_each_pair's_order": {"agree": 3, "disagree": 0}}, "r²SCAN against r²SCAN+rVV10": {"on_each_member's_sign": {"agree": 3, "disagree": 0}, "on_each_pair's_order": {"agree": 3, "disagree": 0}, "mean_difference": 0.059, "mean_absolute_difference_as_percent_of_the_mean_size": 1.4, "mean_absolute_difference_in_changes_between_members_as_percent_of_their_mean_size": 1.4}, "PBEsol against r²SCAN+rVV10": {"on_each_member's_sign": {"agree": 3, "disagree": 0}, "on_each_pair's_order": {"agree": 3, "disagree": 0}, "mean_difference": 0.424, "mean_absolute_difference_as_percent_of_the_mean_size": 10.4, "mean_absolute_difference_in_changes_between_members_as_percent_of_their_mean_size": 4.8}, "LDA against r²SCAN+rVV10": {"on_each_member's_sign": {"agree": 3, "disagree": 0}, "on_each_pair's_order": {"agree": 3, "disagree": 0}, "mean_difference": 0.274, "mean_absolute_difference_as_percent_of_the_mean_size": 6.7, "mean_absolute_difference_in_changes_between_members_as_percent_of_their_mean_size": 3.5}}}, {"quantity": "the mean surface stress, in N/m", "methods_and_checks": ["Single points, in VASP unless another code is named, on r²SCAN+rVV10 structures that the learned potential PET-MAD searched, at 0 K with static nuclei. One-shot HSE06 is HSE06's energy and levels on r²SCAN+rVV10's orbitals, without self-consistency. It hasn't been checked against measurements. A search with twice the effort, from another seed, found a lower form, by over 0.02 J/m², in 3 of 34 films with an ending or moved ions that keep their phase. The largest gain was 0.09 J/m², or 8% of their mean surface energy. The records give the forms so found, but a film with no such start may have missed as much."], "members": [{"member": "AlN", "note": "The bare film that its change counts from is only metastable, 0.69 J/m² over one that has left the phase, in r²SCAN+rVV10.", "r²SCAN+rVV10": 1.15}, {"member": "GaN", "r²SCAN+rVV10": 1.15}, {"member": "ZnO", "note": "Its faces have over 11 μC/cm² of uncancelled charge. The gap of the film is closed in r²SCAN+rVV10, so electrons may have moved between its faces or into empty states. Its k-mesh is then too coarse, so its energies and the vacuum's step are unsure, and no band edge is given. The bare film that its change counts from is only metastable, 0.14 J/m² over one that has left the phase, in r²SCAN+rVV10."}]}, {"quantity": "the vacuum's level beside the polarisation's negative face, over that beside its positive one, in eV", "methods_and_checks": ["Single points, in VASP unless another code is named, on r²SCAN+rVV10 structures that the learned potential PET-MAD searched, at 0 K with static nuclei. One-shot HSE06 is HSE06's energy and levels on r²SCAN+rVV10's orbitals, without self-consistency. It hasn't been checked against measurements. A search with twice the effort, from another seed, found a lower form, by over 0.02 J/m², in 3 of 34 films with an ending or moved ions that keep their phase. The largest gain was 0.09 J/m², or 8% of their mean surface energy. The records give the forms so found, but a film with no such start may have missed as much. With hydrogen on the faces, the levels depend on which of several nearly tied arrangements is lowest. In 33 of our first 94 watered films with several forms, those within 0.1 eV of each other differed by over 0.5 eV in the vacuum's step, and by up to 1.9 eV, or 30% of an ionisation energy."], "members": [{"member": "AlN", "note": "The bare film that its change counts from is only metastable, 0.69 J/m² over one that has left the phase, in r²SCAN+rVV10.", "r²SCAN+rVV10": -5.37, "r²SCAN": -5.39, "PBEsol": -5.26, "LDA": -5.31}, {"member": "GaN", "r²SCAN+rVV10": -3.37, "r²SCAN": -3.39, "PBEsol": -3.38, "LDA": -3.45}, {"member": "ZnO", "note": "Its faces have over 11 μC/cm² of uncancelled charge. The gap of the film is closed in r²SCAN+rVV10, so electrons may have moved between its faces or into empty states. Its k-mesh is then too coarse, so its energies and the vacuum's step are unsure, and no band edge is given. The bare film that its change counts from is only metastable, 0.14 J/m² over one that has left the phase, in r²SCAN+rVV10.", "r²SCAN+rVV10": -5.78, "r²SCAN": -5.94, "PBEsol": -5.55, "LDA": -5.57}], "agreement": {"margin": 0.05, "all methods": {"on_each_member's_sign": {"agree": 3, "disagree": 0}, "on_each_pair's_order": {"agree": 3, "disagree": 0}}, "r²SCAN against r²SCAN+rVV10": {"on_each_member's_sign": {"agree": 3, "disagree": 0}, "on_each_pair's_order": {"agree": 3, "disagree": 0}, "mean_difference": -0.0667, "mean_absolute_difference_as_percent_of_the_mean_size": 1.4, "mean_absolute_difference_in_changes_between_members_as_percent_of_their_mean_size": 5.8}, "PBEsol against r²SCAN+rVV10": {"on_each_member's_sign": {"agree": 3, "disagree": 0}, "on_each_pair's_order": {"agree": 3, "disagree": 0}, "mean_difference": 0.11, "mean_absolute_difference_as_percent_of_the_mean_size": 2.4, "mean_absolute_difference_in_changes_between_members_as_percent_of_their_mean_size": 10.0}, "LDA against r²SCAN+rVV10": {"on_each_member's_sign": {"agree": 3, "disagree": 0}, "on_each_pair's_order": {"agree": 3, "disagree": 0}, "mean_difference": 0.0633, "mean_absolute_difference_as_percent_of_the_mean_size": 2.4, "mean_absolute_difference_in_changes_between_members_as_percent_of_their_mean_size": 12.0}}}, {"quantity": "the polar shift in the film's middle, as a percentage of the crystal's", "methods_and_checks": ["Single points, in VASP unless another code is named, on r²SCAN+rVV10 structures that the learned potential PET-MAD searched, at 0 K with static nuclei. One-shot HSE06 is HSE06's energy and levels on r²SCAN+rVV10's orbitals, without self-consistency. It hasn't been checked against measurements. A search with twice the effort, from another seed, found a lower form, by over 0.02 J/m², in 3 of 34 films with an ending or moved ions that keep their phase. The largest gain was 0.09 J/m², or 8% of their mean surface energy. The records give the forms so found, but a film with no such start may have missed as much. With hydrogen on the faces, the levels depend on which of several nearly tied arrangements is lowest. In 33 of our first 94 watered films with several forms, those within 0.1 eV of each other differed by over 0.5 eV in the vacuum's step, and by up to 1.9 eV, or 30% of an ionisation energy."], "members": [{"member": "AlN", "note": "The bare film that its change counts from is only metastable, 0.69 J/m² over one that has left the phase, in r²SCAN+rVV10.", "r²SCAN+rVV10": 105.0}, {"member": "GaN", "r²SCAN+rVV10": 101.0}, {"member": "ZnO", "note": "Its faces have over 11 μC/cm² of uncancelled charge. The gap of the film is closed in r²SCAN+rVV10, so electrons may have moved between its faces or into empty states. Its k-mesh is then too coarse, so its energies and the vacuum's step are unsure, and no band edge is given. The bare film that its change counts from is only metastable, 0.14 J/m² over one that has left the phase, in r²SCAN+rVV10.", "r²SCAN+rVV10": 117.0}]}]}